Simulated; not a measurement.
{"formula": "GdAuAl4Ge2", "space_group": "R-3m", "property": "Mössbauer parameters", "of": {"nucleus": "197Au"}, "method": {"name": "r²SCAN", "program": "dft", "known_error": "Those of linear gold(I) were 11 to 38% too small, and those of square-planar gold(III) up to 1.9 mm/s off, most of all where the measured one is near zero. These runs use the DFT code's usual PAW data, as the ground state did."}, "notes": ["The hyperfine field rests on the calculated magnetic order, leaves out its orbital and dipolar parts, which can be as large, and isn't given as a value. It has hardly been tested at this nucleus, and may be several times off.", "Spin–orbit coupling is left out, which can move the gradients at and beside Gd and Au. In our tests it moved some heavy elements' by next to nothing, and Bi's in Bi₂Se₃ by over half.", "The gradients are those of the magnetic state, whose order, uneven filling of the orbitals or slight distortion can give a site a gradient or an asymmetry that the structure's symmetry forbids.", "The line was fitted to shifts from −1.47 to +2.45 mm/s, so one outside that range may be further off.", "The remaining notes are on the crystal's structure and ground state.", "r²SCAN can choose the wrong magnetic order in a metal."], "caution": "The crystal's structure or ground state is in some doubt; see the notes after the results.", "values": {"sites": {"Au": {"isomer_shift_mm_per_s": null, "quadrupole_splitting_mm_per_s": 0.75, "Vzz_1e21_V_per_m2": 7.05, "asymmetry": 0, "Vzz_axis": "along c (towards a neighbouring Al)", "contact_hyperfine_field_T": null}}}, "structure": {"cell": {"a": 4.212, "c": 31.13}, "sites": [["Gd", "3a", 0, 0, 0], ["Au", "3b", 0, 0, 0.5], ["Al", "6c", 0, 0, 0.1923], ["Al", "6c", 0, 0, 0.4172], ["Ge", "6c", 0, 0, 0.2769]], "relaxed_in": "r²SCAN", "starting_structure": "a calculated one from the Open Quantum Materials Database"}, "ground_state": {"method": "r²SCAN", "program": "dft", "energy_above_hull_meV_per_atom": 0, "magnetic_order": "ferromagnetic", "kind_of_order_is_decided_in_this_method": false}, "notes_on_the_results": {"notes": ["The parameters are for atoms at rest. Velocities are for the γ ray of 77.3 keV. The splitting has the sign of eQVzz, for the ground level's tabulated quadrupole moment Q of +547 mb (Stone, IAEA, INDC(NDS)-0833, 2021).", "At Au the isomer shift comes out as +5.63 mm/s.", "At Au, a coarser mesh of k-points changes the quadrupole splitting by 0.05 mm/s.", "At Au the calculation gives a contact hyperfine field of −1.7 T, counted as positive along the crystal's net spin moment.", "By Löwdin's projections in the DFT code, Au's d orbitals hold 9.46 electrons, and dxy + dx²−y² − (dxz + dyz)/2 − dz² is +0.02, with z along the axis of Vzz. These counts move charge from anions to cations, so they compare only between sites with like neighbours, and to about 0.03 electron. A positive imbalance makes Vzz more positive, but uneven p orbitals, which aren't counted, often outweigh it.", "The isomer shift is against a source in Pt, from the density at the nucleus by a straight line that is fitted to the measured shifts of 12 sites. It misses those by nearly a fifth of their range, so the shift isn't given as a value.", "The remaining notes are on the crystal's structure and ground state.", "The magnetic order is undecided, since the lowest states are too close to rank with confidence."]}, "run_times": {"this_property": ["r²SCAN single point with electric field gradients (8 atoms, 2,646 k-points, spin-polarised): 87 s on 16 vCPUs (Intel Xeon).", "r²SCAN single point with electric field gradients on a coarser k-mesh as a check (8 atoms, 1,250 k-points, spin-polarised): 69 s on 4 vCPUs (Intel Xeon).", "r²SCAN single point (8 atoms, 722 k-points, spin-polarised): 29 s on 16 vCPUs (AMD EPYC).", "Together these used 36 vCPU-minutes."]}}